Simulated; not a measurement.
{"material": "PbHfO₃/Sr₀.₅Pb₀.₅Hf₀.₅Sn₀.₅O₃ on PbHfO₃(001)", "family": "junctions of perovskite oxides", "design": {"substrate": "PbHfO3", "face": "001", "first": "PbHfO3", "second": "Sr0.5Pb0.5Hf0.5Sn0.5O3"}, "junction": "PbHfO₃/Sr₀.₅Pb₀.₅Hf₀.₅Sn₀.₅O₃ on PbHfO₃(001)", "structure": "perovskite", "substrate": "PbHfO₃", "face": "(001)", "method": {"program": "dft", "version": "0.2.0 for most permittivities and relaxations of superlattices", "settings": "PAW at 520 eV. Each layer is relaxed in r²SCAN as a strained bulk crystal. Its band edges are those of a dielectric-dependent hybrid, which is PBE0 with its share of exact exchange set once to the inverse of the layer's electronic permittivity in r²SCAN. r²SCAN adds the shifts from a finer k-mesh and from spin–orbit coupling. The potentials at the atoms of an r²SCAN superlattice line up the two layers, whose middles are held while the interfaces relax, and the barriers are the mean of its two interfaces'."}, "check_against_measurements": {"summary": "The barrier for holes was compared with five measured junctions (Schafranek et al., 2011; Treske et al., 2015; Baniecki et al., 2017; Kim et al., 2019; Hoffmann et al., 2026), which are too few for a verdict. Two of the five are photoemission values that their authors think 0.3 and 0.4 eV too small, and two more junctions were left out since laboratories disagree. Its mean error was 0.58 eV in a value, more than the measured values' mean size of 0.34 eV, and 0.43 eV in a change between two junctions, which beats predicting no change (0.73 eV) only through one of the five. Two barriers calculated as 1.1 eV were measured as 0.16 and 0.30 eV, and one calculated as −0.54 eV as 0.15 eV. HSE06, which hadn't been chosen beforehand, did better on the same five, with 0.37 eV in a value and 0.16 eV in a change. The barrier for electrons did worse than predicting no change, with a mean error of 1.2 eV on six junctions, whose values were derived from valence offsets and gaps, or from tunnelling fits that their authors call underestimates (Kim et al., 2017 and 2019; Cho et al., 2021). Alloys and the gaps are unchecked.", "properties": {"barrier for holes": {"bar": "missed, with too few cases, an error in a change of 0.43 eV, against a bar of 0.35 and 0.73 for predicting no change, and an error in a value of 0.58 eV, against a bar of 0.17", "least_change_taken_as_resolved": "0.75 eV"}}, "failed": {"barrier for electrons": "an error in a change of 0.83 eV, against a bar of 0.13 and 0.27 for predicting no change"}}, "warnings": "An alloy is one small ordered cell, the interfaces are undoped, and the atoms don't vibrate. Whether a layer could be grown, or would relax its strain, separate or take another structure, is untested. Each bulk layer keeps a centre of inversion, so a ferroelectric is calculated unpolarised. The superlattice's free planes can polarise. In five junctions with a titanate, barring their moves in the plane changed the r²SCAN line-up by up to 0.05 eV. Relaxed in the DFT code's r²SCAN, eleven alloys' lattice constants lay from 0.1% below to 0.8% above the interpolated ones, so an alloy's strains can be out by that much. Two B cations in equal amounts are in rock-salt order, whose gap may be far from a random alloy's. The layers share an AO plane at one interface and a BO₂ plane at the other, and the barriers are the mean of the two. Those planes leave no charge even where the cations' valences differ, so any electron gas is left out.", "definitions": "The barrier for electrons is the second layer's conduction edge less the first's, and that for holes is the first's valence edge less the second's. Of the four methods, the last is the result, and the only one that the check against measurements speaks of. The substrate only sets the lattice in the plane. Strain is positive under tension, against a lattice that in an alloy is interpolated linearly between calculated ones.", "barriers_from_the_first_layer_into_the_second_eV": {"r²SCAN": {"electrons": 0.817, "holes": -0.023}, "HSE06": {"electrons": 0.92, "holes": 0.035}, "dielectric-dependent hybrid": {"electrons": 1.019, "holes": 0.208}, "that hybrid with spin–orbit coupling": {"electrons": 0.93, "holes": 0.193}}, "calculated_alignment": "straddling (type I)", "layers": [{"material": "PbHfO₃", "is_an_ordered_model_of_an_alloy": false, "strains_along_the_cell_vectors_in_the_plane_percent": [0.0, 0.0], "principal_strains_in_the_plane_percent": [0.0, 0.0], "strain_along_the_growth_percent": -0.1, "mean_bonds_A": {"Hf–O": 2.089}, "mean_B_O_B_angles_degrees": {"in the plane": 159.4, "across the plane": 159.1}, "electronic_permittivity_r2scan": 5.77, "share_of_exact_exchange": 0.173, "orbitals_of_the_edges_r2scan": {"valence": {"O 2p": 0.765, "Pb 6s": 0.226}, "conduction": {"O 2s": 0.151, "O 2p": 0.065, "Hf 5s": 0.009, "Hf 6s": 0.007, "Hf 5d": 0.074, "Pb 6p": 0.692}}, "gap_eV": {"r²SCAN": 3.124, "HSE06": 3.696, "dielectric-dependent hybrid": 3.843, "that hybrid with spin–orbit coupling": 3.484}, "structure_before_relaxing_A": {"symbols": ["O", "O", "O", "O", "O", "O", "O", "O", "O", "O", "O", "O", "Hf", "Hf", "Hf", "Hf", "Pb", "Pb", "Pb", "Pb"], "cell": [[5.814, 0.0, 0.0], [0.0, 5.814, 0.0], [0.0, 0.0, 8.222]], "positions": [[1.30815, 1.59885, -0.205556], [4.21515, 1.30815, 0.205556], [1.59885, 4.50585, -0.205556], [4.50585, 4.21515, 0.205556], [0.290692, 0.0, 2.0555], [2.616308, 2.907, 2.0555], [1.30815, 1.59885, 4.316556], [4.21515, 1.30815, 3.905444], [1.59885, 4.50585, 4.316556], [4.50585, 4.21515, 3.905444], [-0.290692, 0.0, 6.1665], [3.197692, 2.907, 6.1665], [0.0, 0.0, 0.0], [2.907, 2.907, 0.0], [0.0, 0.0, 4.111], [2.907, 2.907, 4.111], [2.907, 0.0, 2.0555], [0.0, 2.907, 2.0555], [2.907, 0.0, 6.1665], [0.0, 2.907, 6.1665]]}, "structure_after_relaxing_A": {"symbols": ["O", "O", "O", "O", "O", "O", "O", "O", "O", "O", "O", "O", "Hf", "Hf", "Hf", "Hf", "Pb", "Pb", "Pb", "Pb"], "cell": [[5.814, 0.0, 0.0], [0.0, 5.814, 0.0], [0.0, 0.0, 8.213996]], "positions": [[1.283316, 1.622323, 7.927614], [4.190316, 1.284677, 0.286381], [1.623684, 4.529323, 7.927614], [4.530684, 4.191677, 0.286381], [0.377226, 0.03562, 2.053499], [2.529774, 2.94262, 2.053499], [1.283316, 1.622323, 4.393379], [4.190316, 1.284677, 3.820616], [1.623684, 4.529323, 4.393379], [4.530684, 4.191677, 3.820616], [5.436774, -0.03562, 6.160497], [3.284226, 2.87138, 6.160497], [0.0, -0.0, 0.0], [2.907, 2.907, 0.0], [0.0, -0.0, 4.106998], [2.907, 2.907, 4.106998], [2.946276, -0.061024, 2.053499], [-0.039276, 2.845976, 2.053499], [2.867724, 0.061024, 6.160497], [0.039276, 2.968024, 6.160497]]}}, {"material": "Sr₀.₅Pb₀.₅Hf₀.₅Sn₀.₅O₃", "is_an_ordered_model_of_an_alloy": true, "strains_along_the_cell_vectors_in_the_plane_percent": [0.78, 0.78], "principal_strains_in_the_plane_percent": [0.78, 0.78], "strain_along_the_growth_percent": -0.75, "mean_bonds_A": {"Hf–O": 2.083, "Sn–O": 2.069}, "mean_B_O_B_angles_degrees": {"in the plane": 161.2, "across the plane": 158.4}, "electronic_permittivity_r2scan": 4.7, "share_of_exact_exchange": 0.213, "orbitals_of_the_edges_r2scan": {"valence": {"O 2p": 0.752, "Pb 6s": 0.234}, "conduction": {"O 2s": 0.176, "O 2p": 0.125, "Hf 6s": 0.017, "Hf 5d": 0.192, "Sn 5s": 0.174, "Pb 6p": 0.31}}, "gap_eV": {"r²SCAN": 3.917, "HSE06": 4.651, "dielectric-dependent hybrid": 5.069, "that hybrid with spin–orbit coupling": 4.607}, "structure_before_relaxing_A": {"symbols": ["O", "O", "O", "O", "O", "O", "O", "O", "O", "O", "O", "O", "Hf", "Sn", "Sn", "Hf", "Sr", "Pb", "Sr", "Pb"], "cell": [[5.814, 0.0, 0.0], [0.0, 5.814, 0.0], [0.0, 0.0, 8.120056]], "positions": [[1.30815, 1.59885, -0.203016], [4.21515, 1.30815, 0.203016], [1.59885, 4.50585, -0.203016], [4.50585, 4.21515, 0.203016], [0.290679, 0.0, 2.030014], [2.616321, 2.907, 2.030014], [1.30815, 1.59885, 4.263044], [4.21515, 1.30815, 3.857012], [1.59885, 4.50585, 4.263044], [4.50585, 4.21515, 3.857012], [-0.290679, 0.0, 6.090042], [3.197679, 2.907, 6.090042], [0.0, 0.0, 0.0], [2.907, 2.907, 0.0], [0.0, 0.0, 4.060028], [2.907, 2.907, 4.060028], [2.907, 0.0, 2.030014], [0.0, 2.907, 2.030014], [2.907, 0.0, 6.090042], [0.0, 2.907, 6.090042]]}, "structure_after_relaxing_A": {"symbols": ["O", "O", "O", "O", "O", "O", "O", "O", "O", "O", "O", "O", "Hf", "Sn", "Sn", "Hf", "Sr", "Pb", "Sr", "Pb"], "cell": [[5.814, 0.0, 0.0], [-0.0, 5.814, 0.0], [-0.00314, -0.007592, 8.096947]], "positions": [[1.352962, 1.553025, 7.781573], [4.211088, 1.313809, 0.270168], [1.599772, 4.492598, 7.826779], [4.457898, 4.253382, 0.315374], [0.393934, 0.040991, 2.032793], [2.533087, 2.9462, 2.015177], [1.350751, 1.542168, 4.360309], [4.226991, 1.311823, 3.772706], [1.583868, 4.494585, 4.32424], [4.460108, 4.26424, 3.736638], [5.416926, -0.048583, 6.064154], [3.277772, 2.860207, 6.08177], [0.0, -0.0, -0.0], [2.907, 2.907, -0.0], [-0.00157, -0.003796, 4.048473], [2.90543, 2.903204, 4.048473], [2.927389, -0.102958, 2.021302], [-0.082673, 2.84934, 2.026887], [2.883471, 0.095365, 6.075645], [0.079533, 2.957067, 6.07006]]}}], "superlattice": {"thicknesses_A": {"PbHfO₃": 22.6, "Sr₀.₅Pb₀.₅Hf₀.₅Sn₀.₅O₃": 26.3}, "atoms_held": [1, 3, 6, 8, 11, 14, 17, 20, 23, 26, 29, 31, 34, 36, 39, 42, 45, 48, 51, 53, 56, 59, 63, 66, 70, 73, 76, 79, 82, 85, 89, 92, 95, 98, 102, 105, 108, 111, 115, 118], "structure_before_relaxing_A": {"symbols": ["O", "O", "O", "O", "O", "O", "O", "O", "O", "O", "O", "O", "O", "O", "O", "O", "O", "O", "O", "O", "O", "O", "O", "O", "O", "O", "O", "O", "O", "O", "O", "O", "O", "Hf", "Hf", "Hf", "Hf", "Hf", "Hf", "Hf", "Hf", "Hf", "Hf", "Hf", "Pb", "Pb", "Pb", "Pb", "Pb", "Pb", "Pb", "Pb", "Pb", "Pb", "Pb", "O", "O", "O", "O", "O", "O", "O", "O", "O", "O", "O", "O", "O", "O", "O", "O", "O", "O", "O", "O", "O", "O", "O", "O", "O", "O", "O", "O", "O", "O", "O", "O", "O", "O", "O", "O", "O", "O", "O", "Hf", "Hf", "Hf", "Sn", "Sn", "Sn", "Sn", "Sn", "Sn", "Sn", "Hf", "Hf", "Hf", "Sr", "Sr", "Sr", "Pb", "Pb", "Pb", "Sr", "Sr", "Sr", "Sr", "Pb", "Pb", "Pb"], "cell": [[5.814, 0.0, 0.0], [0.0, 5.814, 0.0], [-0.010205, -0.024674, 48.903567]], "positions": [[1.273111, 1.597649, 48.617185], [1.283316, 1.622323, 7.927614], [1.283316, 1.622323, 16.14161], [4.190316, 1.284677, 8.500377], [4.190316, 1.284677, 16.714373], [1.613479, 4.504649, 48.617185], [1.623684, 4.529323, 7.927614], [1.623684, 4.529323, 16.14161], [4.530684, 4.191677, 8.500377], [4.530684, 4.191677, 16.714373], [0.377226, 0.03562, 2.053499], [0.377226, 0.03562, 10.267495], [0.377226, 0.03562, 18.481491], [2.529774, 2.94262, 2.053499], [2.529774, 2.94262, 10.267495], [2.529774, 2.94262, 18.481491], [1.283316, 1.622323, 4.393379], [1.283316, 1.622323, 12.607375], [1.283316, 1.622323, 20.821371], [4.190316, 1.284677, 3.820616], [4.190316, 1.284677, 12.034612], [4.190316, 1.284677, 20.248608], [1.623684, 4.529323, 4.393379], [1.623684, 4.529323, 12.607375], [1.623684, 4.529323, 20.821371], [4.530684, 4.191677, 3.820616], [4.530684, 4.191677, 12.034612], [4.530684, 4.191677, 20.248608], [5.436774, 5.77838, 6.160497], [5.436774, 5.77838, 14.374493], [3.284226, 2.87138, 6.160497], [3.284226, 2.87138, 14.374493], [3.284226, 2.87138, 22.588489], [0.0, 0.0, 0.0], [0.0, 0.0, 8.213996], [0.0, 0.0, 16.427992], [2.907, 2.907, 8.213996], [2.907, 2.907, 16.427992], [0.0, 0.0, 4.106998], [0.0, 0.0, 12.320994], [0.0, 0.0, 20.53499], [2.907, 2.907, 4.106998], [2.907, 2.907, 12.320994], [2.907, 2.907, 20.53499], [2.946276, 5.752976, 2.053499], [2.946276, 5.752976, 10.267495], [2.946276, 5.752976, 18.481491], [5.774724, 2.845976, 2.053499], [5.774724, 2.845976, 10.267495], [5.774724, 2.845976, 18.481491], [2.867724, 0.061024, 6.160497], [2.867724, 0.061024, 14.374493], [0.039276, 2.968024, 6.160497], [0.039276, 2.968024, 14.374493], [0.039276, 2.968024, 22.588489], [1.355317, 1.558719, 24.297352], [1.352177, 1.551127, 32.394299], [1.349037, 1.543535, 40.491246], [4.210303, 1.311911, 24.882894], [4.207163, 1.304319, 32.979841], [4.204023, 1.296727, 41.076788], [4.211088, 1.313809, 0.270168], [1.602127, 4.498292, 24.342558], [1.598987, 4.4907, 32.439505], [1.595847, 4.483108, 40.536452], [4.457113, 4.251484, 24.9281], [4.453973, 4.243892, 33.025047], [4.450833, 4.2363, 41.121994], [4.457898, 4.253382, 0.315374], [0.393149, 0.039093, 26.645519], [0.390009, 0.031501, 34.742466], [0.386869, 0.023909, 42.839413], [2.532302, 2.944302, 26.627903], [2.529162, 2.93671, 34.72485], [2.526022, 2.929118, 42.821797], [1.349966, 1.54027, 28.973035], [1.346826, 1.532678, 37.069982], [1.343686, 1.525086, 45.166929], [4.226206, 1.309925, 28.385432], [4.223066, 1.302333, 36.482379], [4.219926, 1.294741, 44.579326], [1.583083, 4.492687, 28.936966], [1.579943, 4.485095, 37.033913], [1.576803, 4.477503, 45.13086], [4.459323, 4.262342, 28.349364], [4.456183, 4.25475, 36.446311], [4.453043, 4.247158, 44.543258], [5.419281, 5.771111, 22.579933], [5.416141, 5.763519, 30.67688], [5.413001, 5.755927, 38.773827], [5.409861, 5.748335, 46.870774], [3.276987, 2.858309, 30.694496], [3.273847, 2.850717, 38.791443], [3.270707, 2.843125, 46.88839], [-0.000785, -0.001898, 24.612726], [-0.003925, -0.00949, 32.709673], [-0.007065, -0.017082, 40.80662], [2.906215, 2.905102, 24.612726], [2.903075, 2.89751, 32.709673], [2.899935, 2.889918, 40.80662], [2.907, 2.907, 0.0], [-0.002355, -0.005694, 28.661199], [-0.005495, -0.013286, 36.758146], [-0.008635, -0.020878, 44.855093], [2.904645, 2.901306, 28.661199], [2.901505, 2.893714, 36.758146], [2.898365, 2.886122, 44.855093], [2.926604, 5.709144, 26.634028], [2.923464, 5.701552, 34.730975], [2.920324, 5.69396, 42.827922], [5.730542, 2.847442, 26.639613], [5.727402, 2.83985, 34.73656], [5.724262, 2.832258, 42.833507], [2.885826, 0.101059, 22.591424], [2.882686, 0.093467, 30.688371], [2.879546, 0.085875, 38.785318], [2.876406, 0.078283, 46.882265], [0.078748, 2.955169, 30.682786], [0.075608, 2.947577, 38.779733], [0.072468, 2.939985, 46.87668]]}, "structure_after_relaxing_A": {"symbols": ["O", "O", "O", "O", "O", "O", "O", "O", "O", "O", "O", "O", "O", "O", "O", "O", "O", "O", "O", "O", "O", "O", "O", "O", "O", "O", "O", "O", "O", "O", "O", "O", "O", "Hf", "Hf", "Hf", "Hf", "Hf", "Hf", "Hf", "Hf", "Hf", "Hf", "Hf", "Pb", "Pb", "Pb", "Pb", "Pb", "Pb", "Pb", "Pb", "Pb", "Pb", "Pb", "O", "O", "O", "O", "O", "O", "O", "O", "O", "O", "O", "O", "O", "O", "O", "O", "O", "O", "O", "O", "O", "O", "O", "O", "O", "O", "O", "O", "O", "O", "O", "O", "O", "O", "O", "O", "O", "O", "O", "Hf", "Hf", "Hf", "Sn", "Sn", "Sn", "Sn", "Sn", "Sn", "Sn", "Hf", "Hf", "Hf", "Sr", "Sr", "Sr", "Pb", "Pb", "Pb", "Sr", "Sr", "Sr", "Sr", "Pb", "Pb", "Pb"], "cell": [[5.814, 0.0, 0.0], [0.0, 5.814, 0.0], [-0.010205, -0.024674, 48.903567]], "positions": [[1.32815, 1.54658, 48.615261], [1.283316, 1.622323, 7.927614], [1.29192, 1.613432, 16.131925], [4.190316, 1.284677, 8.500377], [4.198546, 1.286557, 16.705249], [1.581858, 4.462056, 48.641256], [1.623684, 4.529323, 7.927614], [1.61674, 4.516573, 16.151158], [4.530684, 4.191677, 8.500377], [4.541869, 4.1811, 16.707123], [0.323335, 0.141404, 2.053346], [0.377226, 0.03562, 10.267495], [0.350515, 0.101215, 18.481819], [2.51601, 2.832555, 2.043332], [2.529774, 2.94262, 10.267495], [2.536378, 2.810259, 18.48365], [1.254392, 1.64392, 4.369193], [1.283316, 1.622323, 12.607375], [1.309616, 1.593747, 20.834421], [4.17997, 1.280368, 3.824775], [4.190316, 1.284677, 12.034612], [4.182996, 1.267494, 20.279433], [1.61157, 4.523477, 4.376728], [1.623684, 4.529323, 12.607375], [1.645263, 4.539367, 20.814338], [4.512305, 4.203327, 3.845158], [4.530684, 4.191677, 12.034612], [4.535065, 4.184676, 20.279144], [5.434044, 5.86061, 6.160932], [5.436774, 5.77838, 14.374493], [3.254253, 2.816569, 6.151537], [3.284226, 2.87138, 14.374493], [3.264806, 2.807996, 22.580548], [0.014178, -0.063922, 0.004098], [0.0, 0.0, 8.213996], [0.003251, -0.007487, 16.424768], [2.907, 2.907, 8.213996], [2.911629, 2.92703, 16.425919], [0.002554, -0.031581, 4.113208], [0.0, 0.0, 12.320994], [0.016513, -0.042442, 20.533128], [2.917215, 2.926124, 4.098592], [2.907, 2.907, 12.320994], [2.904628, 2.934798, 20.538261], [2.99598, 5.855399, 2.025523], [2.946276, 5.752976, 10.267495], [2.963632, 5.90942, 18.501785], [5.826573, 2.701099, 2.056313], [5.774724, 2.845976, 10.267495], [5.785611, 2.790914, 18.472876], [2.891461, 0.09613, 6.154735], [2.867724, 0.061024, 14.374493], [0.059982, 2.884426, 6.150762], [0.039276, 2.968024, 14.374493], [0.046038, 2.749338, 22.588951], [1.373654, 1.544899, 24.308197], [1.352177, 1.551127, 32.394299], [1.348695, 1.550288, 40.492764], [4.259005, 1.365576, 24.909379], [4.207163, 1.304319, 32.979841], [4.218497, 1.315983, 41.086443], [4.212429, 1.320976, 0.281283], [1.603651, 4.502806, 24.34839], [1.598987, 4.4907, 32.439505], [1.594931, 4.48826, 40.539657], [4.411229, 4.303753, 24.88088], [4.453973, 4.243892, 33.025047], [4.438206, 4.256091, 41.11646], [4.442762, 4.265516, 0.268484], [0.390392, 0.125017, 26.646914], [0.390009, 0.031501, 34.742466], [0.38679, 0.083149, 42.837705], [2.529775, 2.935729, 26.623378], [2.529162, 2.93671, 34.72485], [2.525661, 2.924672, 42.824933], [1.349907, 1.545953, 28.965296], [1.346826, 1.532678, 37.069982], [1.357525, 1.521211, 45.152869], [4.250147, 1.344113, 28.368724], [4.223066, 1.302333, 36.482379], [4.255745, 1.334696, 44.564419], [1.574153, 4.498828, 28.933111], [1.579943, 4.485095, 37.033913], [1.585858, 4.493851, 45.122145], [4.424702, 4.303681, 28.362632], [4.456183, 4.25475, 36.446311], [4.426503, 4.287942, 44.573898], [5.438617, 5.927642, 22.57709], [5.416836, 5.820757, 30.678298], [5.413001, 5.755927, 38.773827], [5.427564, 5.912945, 46.875002], [3.267688, 2.84877, 30.692552], [3.273847, 2.850717, 38.791443], [3.241904, 2.808479, 46.899467], [0.003484, -0.056722, 24.611016], [-0.003925, -0.00949, 32.709673], [-0.008194, -0.02901, 40.803691], [2.90457, 2.910971, 24.605752], [2.903075, 2.89751, 32.709673], [2.90117, 2.896885, 40.809523], [2.907465, 2.916974, 0.019092], [-0.005315, -0.016476, 28.665006], [-0.005495, -0.013286, 36.758146], [-0.001786, -0.038488, 44.853845], [2.90927, 2.923339, 28.655179], [2.901505, 2.893714, 36.758146], [2.901661, 2.905315, 44.860112], [2.931219, 5.726979, 26.62699], [2.923464, 5.701552, 34.730975], [2.923398, 5.70321, 42.83548], [5.741378, 2.702175, 26.633951], [5.727402, 2.83985, 34.73656], [5.730991, 2.741949, 42.834203], [2.895856, 0.111417, 22.589929], [2.883073, 0.090607, 30.68363], [2.879546, 0.085875, 38.785318], [2.887112, 0.068997, 46.890425], [0.085078, 2.894207, 30.676713], [0.075608, 2.947577, 38.779733], [0.056104, 2.737461, 46.878691]]}}, "run_times": ["r²SCAN relaxation of a strained layer in the DFT code, 4 runs (20 atoms): 68 to 202 s each on 16 vCPUs (AMD EPYC, Intel Xeon).", "r²SCAN bands and permittivity of a strained layer in the DFT code, 2 runs (20 atoms): 128 to 228 s each on 16 vCPUs (Intel Xeon).", "r²SCAN, HSE06, dielectric-dependent hybrid and spin–orbit levels of a strained layer in the DFT code, 2 runs (20 atoms): 195 to 274 s each on 16 vCPUs (AMD EPYC, Intel Xeon).", "r²SCAN relaxation of the superlattice (120 atoms): 660 s on 16 vCPUs (Intel Xeon)."]}